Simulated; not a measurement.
{"formula": "NbIr", "space_group": "P4/mmm", "property": "Raman spectrum", "method": {"name": "harmonic modes at Γ, from force constants by perturbation theory in r²SCAN", "program": "The DFT code, with our own scripts for the modes and their symmetries", "known_error": "In our tests on 8 metals, half of 23 measured Raman lines were met within 2.1%, but three were 13 to 15% off."}, "notes": ["The k-points can move a metal's low modes far: in our tests a denser mesh raised one by half in one metal, and made a large imaginary one real in another.", "Wavevectors q are in the reciprocal axes of the conventional cell.", "The values leave out spin–orbit coupling."], "caution": "Some of these results are doubtful; see the notes after them.", "values": {"lines_allowed_by_symmetry": 0, "strongest_line_cm-1": null, "strongest_line_percent_of_area": null, "strongest_line_efficiency_1e-9_per_cm_per_sr": 0, "total_efficiency_1e-9_per_cm_per_sr": 0, "lines": [], "optical_modes_by_where_symmetry_allows_them": {"infrared": "A2u + Eu"}}, "structure": {"cell": {"a": 2.861, "c": 3.869}, "sites": [["Nb", "1a", 0, 0, 0], ["Ir", "1d", 0.5, 0.5, 0.5]], "relaxed_in": "r²SCAN", "starting_structure": "a measured one from the Crystallography Open Database"}, "ground_state": {"method": "r²SCAN", "program": "dft", "energy_above_hull_meV_per_atom": 0, "magnetic_order": "none"}, "notes_on_the_results": {"notes": ["There is no first-order Raman line. Weaker scattering by pairs of phonons isn't calculated.", "Its harmonic spectrum, by frozen waves, has a mode of 46i cm⁻¹ at q = (1/4, 1/4, 1/2), so the crystal may distort at 0 K, and all of this is for the undistorted structure."]}, "run_times": {"this_property": ["r²SCAN DFPT Γ-point phonons with their ground state (2 atoms, 6,144 k-points): 60 s on 16 vCPUs (Intel Xeon)."]}}